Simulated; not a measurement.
{"material": "amorphous In₆₇Si₁₅Sn₁₀Zn₈ oxide", "nominal_atomic_percent": {"In": 25.92, "O": 61.32, "Si": 5.8, "Sn": 3.87, "Zn": 3.09}, "how_its_cells_were_made": "The learned potential PET-MAD-S 1.6 cooled 6 melts of about 100 atoms (starting temperature 3200 to 3400 K) at 70 to 76 K/ps, with its pressure corrected to DFT's, to 45% of their starting temperature, and then to 300 K in a few ps. VASP, in r²SCAN+rVV10 without spin, then relaxed each glass's atoms and volume at 0 K. Springs kept the hot anions from pairing. So fast a quench leaves more disorder than a real glass has, and the composition may really crystallise or unmix.", "cell": "Number 3 of 6. One cell's values scatter about the glass's.", "atoms_in_the_cell": {"In": 26, "O": 62, "Si": 6, "Sn": 4, "Zn": 3}, "structure": {"method": "A learned potential's quench, last relaxed in r²SCAN+rVV10 by our DFT code.", "cubic_cell_side_angstrom": 10.852, "positions_angstrom": {"In": [[8.61, 7.55, 9.13], [0.53, 8.87, 8.1], [4.48, 8.84, 3.15], [4.82, 1.26, 5.0], [5.41, 2.22, 8.25], [3.78, 4.94, 8.93], [7.75, 2.9, 6.15], [6.0, 2.48, 1.32], [2.31, 1.24, 7.84], [0.17, 5.47, 10.66], [2.49, 2.64, 10.82], [7.67, 4.31, 9.7], [1.93, 9.67, 5.12], [2.51, 1.36, 2.82], [5.62, 8.09, 10.7], [10.55, 5.37, 7.54], [2.54, 8.08, 10.49], [10.53, 2.16, 5.14], [9.31, 5.07, 4.55], [0.07, 8.03, 2.34], [9.96, 2.24, 8.31], [8.13, 10.13, 6.61], [2.43, 3.79, 5.87], [7.59, 10.84, 9.81], [4.14, 0.08, 0.14], [6.08, 5.39, 3.66]], "O": [[10.59, 6.89, 9.0], [9.54, 6.57, 6.16], [5.21, 4.18, 2.3], [3.73, 1.4, 9.44], [1.64, 3.02, 1.91], [4.15, 6.55, 10.43], [9.63, 3.85, 6.42], [1.14, 9.63, 9.93], [4.06, 9.01, 1.07], [2.13, 4.58, 10.23], [10.05, 1.52, 1.48], [7.76, 3.3, 0.66], [9.3, 9.22, 8.07], [8.9, 3.03, 4.0], [2.03, 0.49, 0.93], [3.13, 5.81, 4.98], [1.0, 7.2, 0.73], [9.48, 0.67, 9.69], [6.18, 0.64, 0.24], [0.13, 9.1, 4.19], [5.46, 3.88, 9.76], [10.5, 9.98, 1.62], [0.95, 1.77, 9.52], [0.87, 7.85, 6.17], [6.23, 7.26, 4.67], [4.41, 6.68, 2.8], [0.7, 3.98, 4.25], [10.55, 4.67, 1.8], [3.5, 10.59, 3.91], [4.08, 0.46, 6.83], [3.74, 8.66, 6.07], [1.31, 10.48, 6.94], [7.45, 6.01, 8.33], [6.5, 0.14, 8.01], [8.84, 8.68, 5.22], [8.02, 5.42, 2.76], [8.75, 7.81, 2.1], [9.95, 4.18, 9.26], [5.78, 2.61, 6.19], [10.5, 6.7, 3.93], [3.16, 2.42, 4.51], [4.02, 1.89, 1.32], [2.36, 7.73, 8.45], [0.96, 2.44, 6.76], [6.47, 6.68, 1.16], [6.46, 9.55, 2.87], [0.43, 0.82, 3.69], [6.68, 10.75, 5.16], [7.14, 4.95, 5.48], [7.46, 8.82, 10.27], [9.14, 1.18, 6.49], [2.1, 5.49, 2.57], [3.53, 3.25, 7.62], [1.77, 5.3, 7.2], [4.62, 6.15, 7.33], [4.44, 9.34, 9.39], [2.45, 8.01, 3.56], [8.64, 0.15, 3.32], [6.56, 8.47, 7.23], [8.76, 6.04, 0.08], [6.19, 1.4, 3.2], [7.66, 2.7, 8.35]], "Si": [[1.02, 4.28, 2.67], [2.95, 6.47, 3.5], [8.06, 6.47, 1.49], [7.03, 0.07, 3.57], [10.1, 0.36, 2.63], [10.3, 7.81, 5.18]], "Sn": [[6.5, 6.55, 6.61], [4.95, 9.65, 7.49], [0.25, 0.32, 10.83], [2.81, 6.96, 6.69]], "Zn": [[4.71, 5.48, 1.05], [9.11, 3.23, 1.99], [7.71, 8.22, 3.74]]}}, "density": {"method": "The volume that VASP's r²SCAN+rVV10 gave after the learned potential's quench.", "known_error": "It was 4% from the measured density (root mean square) in 45 oxide glasses and dense films.", "g_per_cm3": 6.26}, "thermal_conductivity": {"method": "Calculated by the harmonic theory of Allen and Feldman, in r²SCAN+rVV10 without spin, by our plane-wave PAW DFT code. That relaxed the cell's atoms again at its volume, to 0.003 eV/Å, and found its force constants by perturbation theory, at 500 eV and Γ. They were interpolated to 4×4×4 wavevectors, with the long-ranged forces of the Born charges. A mode's diffusivity sums its couplings to the others by the heat flux, and we gave that sum's delta function a Gaussian's standard deviation of 1.1 meV, which is four spacings of the lower half of the modes. The modes have Bose–Einstein statistics, and the structure is frozen at every temperature. Anharmonicity, the long free paths of sound waves, any electrons' heat and a film's interfaces are left out.", "known_error": "It usually reads low, and it failed its check on films. For about 55 bulk oxide glasses at room temperature, it gave a median 0.8 of the measured value, and 0.65 to 1.1 for eight in ten. About a quarter of those were measured as diffusivities, which we multiplied by our own heat capacities. For 19 oxide and nitride films the median was 0.8 too, but that range was 0.5 to 1.6, and it predicted the changes between one laboratory's films no better than assuming none. In–Zn and In–Ga–Zn oxides read 0.45 to 0.75, and no oxide of Hf or Zr could be checked. Other temperatures are nearly unchecked, and the cold values can be much lower still, as Si₃N₄'s was at 100 K.", "at_300_k_w_per_m_k": 0.748, "along_x_y_and_z_at_300_k_w_per_m_k": [0.747, 0.765, 0.733], "by_temperature_w_per_m_k": {"100 K": 0.427, "150 K": 0.558, "200 K": 0.647, "250 K": 0.707, "300 K": 0.748, "400 K": 0.799, "500 K": 0.827, "600 K": 0.843}}, "dielectric_response": {"method": "Perturbation theory in r²SCAN+rVV10 by our DFT code, on a shifted 2×2×2 mesh, with the ions' part from the harmonic modes at Γ. One soft mode can dominate that part in a cell.", "known_error": "These weren't themselves checked against measurements. In 356 oxide cells both constants were a median 2% above those of a method in VASP, whose static constant erred by about 25% against measured oxides. That one was 1.6 to 1.8 times too high for five of nine films with much La or Zr, and only 0.4 to 0.6 of the four highest measured constants, those of Nb₂O₅, SrTa₂O₆, LaLuO₃ and a bismuth borate.", "electronic_dielectric_constant": 4.1, "static_dielectric_constant": 13.1, "mean_born_charges_e": {"In": 3.29, "O": -2.07, "Si": 3.38, "Sn": 3.97, "Zn": 2.17}}, "run_times": ["r²SCAN+rVV10 relaxation, perturbation theory with a field and Allen–Feldman sums in our DFT code (101 atoms): 515 s on 16 vCPUs (AMD EPYC)."]}